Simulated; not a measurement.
{"formula": "PbI2", "space_group": "P6_3mc", "property": "electric field gradients and quadrupole couplings", "method": {"name": "r²SCAN+rVV10", "program": "dft", "known_error": "In our tests on 74 crystals, 83 quadrupole couplings of various elements lay typically 10% from the measured ones, and within 25% four times in five, though small ones can be far off."}, "notes": ["The gradients are for atoms at rest. Vzz is the tensor's principal value of largest size. A coupling is the size of eQVzz/h, for the isotope's tabulated quadrupole moment Q (Stone, IAEA, INDC(NDS)-0833, 2021). A site's number counts its element's sites in the structure's order.", "Spin–orbit coupling is left out, which can move the gradients at and beside Pb and I. In our tests it moved some heavy elements' by next to nothing, and Bi's in Bi₂Se₃ by over half.", "We haven't compared a gradient at Pb1 and Pb2 with measurement, so the known error doesn't cover it.", "The remaining notes are on the crystal's structure and ground state.", "Without spin–orbit coupling, the gap in r²SCAN+rVV10 of a halide of Tl or Pb is typically about 10% too narrow.", "With spin–orbit coupling a gap in r²SCAN+rVV10 is usually too narrow, so it needn't be nearer the real one than the gap without."], "structure": {"cell": {"a": 4.561, "c": 28.228}, "sites": [["Pb", "2b", "1/3", "2/3", 0], ["Pb", "2b", "1/3", "2/3", 0.2498], ["I", "2a", 0, 0, 0.0667], ["I", "2a", 0, 0, 0.3164], ["I", "2b", "1/3", "2/3", 0.4334], ["I", "2b", "1/3", "2/3", 0.6831]], "relaxed_in": "r²SCAN+rVV10", "starting_structure": "a calculated one from the Materials Project"}, "values": {"sites": {"Pb1": {"Vzz_1e21_V_per_m2": 1.54, "asymmetry": 0.0}, "Pb2": {"Vzz_1e21_V_per_m2": 1.54, "asymmetry": 0.0}, "I1": {"Vzz_1e21_V_per_m2": 1.07, "asymmetry": 0.0, "Vzz_axis": "along c", "isotope": "127I", "quadrupole_coupling_size_MHz": 17.8, "highest_NQR_line_MHz": 5.33}, "I2": {"Vzz_1e21_V_per_m2": 1.24, "asymmetry": 0.0, "Vzz_axis": "along c", "isotope": "127I", "quadrupole_coupling_size_MHz": 20.6, "highest_NQR_line_MHz": 6.18}, "I3": {"Vzz_1e21_V_per_m2": 1.15, "asymmetry": 0.0, "Vzz_axis": "along c", "isotope": "127I", "quadrupole_coupling_size_MHz": 19.2, "highest_NQR_line_MHz": 5.75}, "I4": {"Vzz_1e21_V_per_m2": 1.07, "asymmetry": 0.0, "Vzz_axis": "along c", "isotope": "127I", "quadrupole_coupling_size_MHz": 17.8, "highest_NQR_line_MHz": 5.34}}}, "ground_state": {"method": "r²SCAN+rVV10", "program": "dft", "energy_above_hull_meV_per_atom": 0, "magnetic_order": "none"}, "notes_on_the_results": {"notes": ["By Löwdin's projections, I2's p orbital along the axis of Vzz holds 1.76 electrons, and the two across it 1.75 each on average; I3's p orbital along the axis of Vzz holds 1.76 electrons, and the two across it 1.75 each on average; I4's p orbital along the axis of Vzz holds 1.76 electrons, and the two across it 1.75 each on average. These counts move charge from anions to cations, so they compare only between sites with like neighbours, and to about 0.03 electron. In our tests an imbalance of under 0.2 electron followed the gradient poorly."]}, "run_times": {"this_property": ["r²SCAN+rVV10 single point with electric field gradients (12 atoms, 128 k-points): 40 s on 4 vCPUs (AMD EPYC).", "r²SCAN+rVV10 single point (12 atoms, 128 k-points): 47 s on 4 vCPUs (AMD EPYC).", "Together these used 5.8 vCPU-minutes."]}}